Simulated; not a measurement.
{"material": "amorphous SiO₂/largely crystalline HfO₂ with an oxide layer of 75% B and 25% La", "family": "dipole layers between amorphous silica and largely crystalline hafnia", "design": {"dopant": "B", "codopant": "La", "share": 25}, "added_cations_1e14_per_cm2": {"B": 5.44, "La": 1.81}, "method": "Learned potentials made this structure. NEP89 quenched the two films, and PET-MAD relaxed them, and then, with every mass set to 25 u, melted the middle of the stack at 5000 K, held it at 3200 K for 4.5 ps, cooled it to 1400 K in 9 ps and then to 100 K, and relaxed it. r²SCAN at 500 eV (PAW, Γ point, dipole correction) then relaxed it for up to 12 steps, towards 0.12 eV/Å. Atoms tagged 0 stayed where the potentials put them, and those tagged 2 moved as one body. The undoped stacks' and crystalline oxides' values were calculated beforehand in the DFT code, with the same PAW files. A threshold shift is the vacuum step of a blank, which is the same stack with a layer of HfO₂, less this stack's.", "check_against_measurements": "This method missed its check: for six elements, differences between mean shifts were 0.32 V off, where 0.25 was allowed and predicting no change gives 0.44. That supports a large change's direction, and not its size. The other quantities are unchecked.", "limits": "There is no silicon channel, gate metal or fixed charge, and the layer was put at the interface by hand. The potentials have no explicit long-range electrostatics. PET-MAD's energies favour large dipoles more than r²SCAN's do, so it probably exaggerates differences between layers. The slab's free faces can set its gap. The melt's height is fixed by an assumed volume for each oxide, which the added thickness mostly repeats.", "note": "This is one small glass. Its step scatters from glass to glass by 0.6 to 1.2 V, depending on the layer, so only the mean of many is a prediction. A state's shares are as the DFT code divides it among the atoms, and another division would give other shares.", "zero_of_the_shifts": "The blank only adds HfO₂ to HfO₂, which should shift nothing, yet its vacuum step lies 0.26 ± 0.05 V from that of the stack with no layer, for an unknown cause. So the zero of these shifts is unsure by about that much, and those from the blank were mostly more negative than the measured ones.", "threshold_shift_of_all_cells_V": {"mean": -0.348, "standard_error": 0.078, "cells": 126, "mean_from_the_stack_with_no_layer": -0.085}, "r2SCAN": {"vacuum_step_hafnia_less_silica_eV": -0.072, "slab_gap_eV": 3.265, "highest_filled_state_shares": {"Si": 0.0, "O": 0.94, "Hf": 0.06, "B": 0.0, "La": 0.0}, "lowest_empty_state_shares": {"Si": 0.0, "O": 0.4, "Hf": 0.54, "B": 0.01, "La": 0.05}, "threshold_shift_V": -1.089, "largest_force_left_eV_per_angstrom": 0.08, "dopants": {"B": {"effective_coordination_number": 2.98, "oxygen_bond_angstrom": 1.382, "share_of_its_oxygens_on_Si": 0.06, "share_of_its_oxygens_on_Hf": 0.75}, "La": {"effective_coordination_number": 4.43, "oxygen_bond_angstrom": 2.372, "share_of_its_oxygens_on_Si": 0.2, "share_of_its_oxygens_on_Hf": 0.7}}, "Si_O_Si_bridges": 48, "oxygens_on_one_Si": 1, "O_O_bonds": 0}, "structure_from_the_learned_potentials": {"cell_angstrom": [10.5, 10.5, 29.0], "elements": "Si Si O O Si O Si O Si Si O O O O O O Si O O Si O O Si O O O O O Si O O O O Si O O Si Si O O Si O Si Si O O Si Si O O O O O O Si O O O O O O O Si O O Si O Si Si O O Si O O O O O O Hf O Hf O O O Hf O O O O O O O Hf O O Hf O O O Hf O Hf Hf Hf Hf O Hf O Hf Hf O Hf O O O O O Hf O O Hf Hf O O Hf Hf O O O O O O O O O Hf Hf O O O Hf O Hf Hf O B B O O O La O O O B La B O O O B O O B", "tags": "01010000111000011101111001001111111001100001110001010110001110011110111022211112211121111122122211112122122121122121211221212111121112221121111211111111111111111111", "positions_angstrom": [[4.026, 0.804, 6.048], [8.037, 3.53, 11.803], [7.85, 9.579, 5.202], [8.071, 6.35, 9.785], [6.425, 9.243, 5.96], [7.815, 1.216, 8.416], [9.622, 6.257, 5.877], [5.628, 2.714, 8.695], [4.816, 7.902, 10.724], [2.67, 2.649, 10.48], [1.756, 5.398, 11.495], [0.784, 2.546, 5.357], [5.471, 4.987, 5.408], [0.204, 5.222, 5.177], [9.85, 6.064, 7.496], [5.91, 7.711, 9.551], [6.9, 2.066, 9.442], [1.76, 10.032, 9.547], [6.724, 6.075, 7.469], [6.627, 6.344, 9.051], [0.015, 4.308, 9.61], [3.597, 3.906, 10.082], [0.306, 4.362, 11.225], [9.876, 7.841, 5.53], [8.093, 5.905, 5.368], [4.436, 9.48, 10.756], [2.8, 4.302, 5.296], [1.184, 4.244, 7.37], [8.487, 6.267, 11.349], [6.389, 1.004, 10.561], [1.444, 6.389, 9.018], [2.158, 2.027, 9.096], [7.2, 2.372, 12.661], [4.751, 4.059, 8.972], [5.732, 5.141, 9.622], [3.598, 0.368, 7.581], [8.024, 10.09, 8.325], [1.996, 6.673, 10.51], [8.467, 7.859, 11.909], [4.524, 2.376, 5.892], [1.084, 0.961, 5.66], [5.212, 10.276, 5.576], [9.383, 9.387, 5.772], [8.73, 9.379, 11.3], [9.638, 3.419, 12.033], [3.686, 1.608, 11.187], [1.238, 4.073, 5.758], [2.177, 0.593, 8.37], [4.113, 4.438, 7.549], [5.214, 0.386, 12.798], [6.049, 7.687, 5.561], [3.551, 6.996, 10.323], [2.629, 0.649, 5.179], [8.254, 9.466, 9.789], [6.626, 0.922, 12.153], [6.734, 9.429, 7.562], [9.28, 9.691, 7.377], [1.032, 0.646, 7.248], [7.749, 3.182, 10.232], [1.481, 3.072, 11.491], [1.27, 7.973, 11.116], [10.432, 10.447, 5.079], [4.257, 4.004, 5.991], [7.813, 10.27, 12.364], [7.577, 5.089, 12.062], [1.308, 9.564, 11.047], [10.251, 9.936, 11.461], [0.467, 5.274, 8.39], [3.918, 0.126, 11.772], [9.988, 5.824, 11.574], [2.376, 10.163, 12.147], [6.55, 6.152, 5.875], [5.518, 9.786, 23.109], [7.984, 8.367, 21.767], [2.969, 9.91, 23.223], [7.212, 2.202, 16.063], [7.863, 10.389, 16.069], [0.122, 1.16, 21.128], [8.239, 3.697, 17.208], [10.492, 9.937, 23.266], [9.82, 1.363, 22.913], [8.398, 6.212, 14.849], [0.205, 8.255, 21.153], [9.625, 10.088, 18.465], [9.587, 4.7, 22.78], [1.402, 10.017, 19.561], [0.274, 7.802, 14.556], [6.805, 9.624, 19.394], [9.434, 1.539, 15.393], [0.323, 4.778, 21.235], [3.08, 6.567, 23.15], [8.008, 4.515, 21.596], [0.184, 1.303, 18.982], [0.584, 3.026, 23.059], [8.453, 6.393, 23.241], [6.74, 9.971, 21.54], [3.982, 4.633, 17.207], [1.642, 2.587, 19.552], [5.42, 5.049, 21.128], [2.573, 1.403, 15.754], [5.548, 1.311, 21.304], [0.434, 8.342, 18.934], [4.223, 8.249, 22.661], [1.913, 3.022, 21.534], [3.322, 1.463, 18.958], [2.736, 8.276, 21.247], [1.625, 9.973, 21.616], [2.561, 10.082, 15.104], [4.275, 1.063, 22.914], [8.013, 9.2, 17.803], [1.589, 6.791, 19.426], [9.645, 8.042, 22.818], [0.393, 6.453, 23.122], [4.005, 10.081, 19.028], [2.814, 4.814, 21.306], [7.011, 6.227, 19.488], [5.801, 1.753, 23.921], [2.475, 6.135, 17.591], [8.916, 7.583, 19.062], [8.671, 2.973, 23.622], [6.949, 6.341, 21.723], [5.11, 4.769, 19.154], [8.059, 0.883, 22.192], [6.06, 8.23, 17.27], [4.343, 4.95, 22.815], [5.017, 8.48, 19.08], [4.178, 1.732, 17.095], [8.573, 5.63, 17.738], [5.451, 8.208, 21.019], [3.499, 3.027, 22.984], [1.642, 1.204, 17.502], [6.394, 3.726, 18.024], [1.843, 5.973, 15.431], [5.572, 6.779, 23.097], [2.753, 1.158, 21.392], [1.706, 6.477, 21.552], [5.182, 3.351, 16.251], [6.648, 4.761, 15.633], [6.031, 4.306, 23.601], [9.243, 2.492, 18.335], [2.242, 8.104, 15.024], [4.525, 5.464, 13.388], [10.26, 6.233, 16.096], [6.86, 2.82, 22.682], [4.015, 7.535, 16.231], [10.225, 2.714, 15.314], [4.41, 6.757, 13.049], [0.717, 5.265, 17.524], [9.12, 7.991, 16.6], [3.833, 2.833, 14.818], [2.558, 4.527, 13.724], [4.227, 3.08, 19.582], [3.299, 7.497, 13.447], [6.241, 7.117, 15.221], [5.376, 7.596, 16.223], [8.629, 8.572, 14.455], [8.179, 6.438, 18.789], [9.673, 3.934, 15.666], [5.329, 7.384, 12.175], [1.044, 2.578, 14.969], [7.097, 5.97, 15.221], [1.354, 7.891, 17.098], [4.171, 6.605, 18.885], [8.138, 1.223, 15.83]]}, "structure_after_r2SCAN": {"cell_angstrom": [10.5, 10.5, 29.0], "elements": "Si Si O O Si O Si O Si Si O O O O O O Si O O Si O O Si O O O O O Si O O O O Si O O Si Si O O Si O Si Si O O Si Si O O O O O O Si O O O O O O O Si O O Si O Si Si O O Si O O O O O O Hf O Hf O O O Hf O O O O O O O Hf O O Hf O O O Hf O Hf Hf Hf Hf O Hf O Hf Hf O Hf O O O O O Hf O O Hf Hf O O Hf Hf O O O O O O O O O Hf Hf O O O Hf O Hf Hf O B B O O O La O O O B La B O O O B O O B", "tags": "01010000111000011101111001001111111001100001110001010110001110011110111022211112211121111122122211112122122121122121211221212111121112221121111211111111111111111111", "positions_angstrom": [[4.026, 0.804, 6.048], [8.045, 3.555, 11.805], [7.85, 9.579, 5.202], [8.011, 6.43, 9.804], [6.425, 9.243, 5.96], [7.815, 1.216, 8.416], [9.622, 6.257, 5.877], [5.628, 2.714, 8.695], [4.832, 7.96, 10.65], [2.659, 2.658, 10.478], [1.756, 5.412, 11.536], [0.784, 2.546, 5.357], [5.471, 4.987, 5.408], [0.204, 5.222, 5.177], [9.85, 6.064, 7.496], [5.811, 7.745, 9.388], [6.908, 2.077, 9.445], [1.739, 10.039, 9.545], [6.724, 6.075, 7.469], [6.591, 6.371, 9.038], [0.019, 4.309, 9.607], [3.593, 3.912, 10.081], [0.312, 4.379, 11.231], [9.876, 7.841, 5.53], [8.093, 5.905, 5.368], [4.422, 9.528, 10.709], [2.8, 4.302, 5.296], [1.184, 4.244, 7.37], [8.476, 6.305, 11.353], [6.391, 1.026, 10.567], [1.462, 6.376, 9.036], [2.175, 2.028, 9.087], [7.204, 2.4, 12.659], [4.752, 4.06, 8.974], [5.715, 5.159, 9.623], [3.598, 0.368, 7.581], [8.024, 10.09, 8.325], [1.997, 6.676, 10.536], [8.51, 7.887, 11.929], [4.524, 2.376, 5.892], [1.084, 0.961, 5.66], [5.212, 10.276, 5.576], [9.383, 9.387, 5.772], [8.722, 9.402, 11.312], [9.642, 3.452, 12.043], [3.672, 1.632, 11.211], [1.238, 4.073, 5.758], [2.177, 0.593, 8.37], [4.113, 4.438, 7.549], [5.217, 0.406, 12.788], [6.049, 7.687, 5.561], [3.554, 7.014, 10.411], [2.629, 0.649, 5.179], [8.254, 9.48, 9.796], [6.635, 0.945, 12.158], [6.734, 9.429, 7.562], [9.28, 9.691, 7.377], [1.032, 0.646, 7.248], [7.756, 3.197, 10.232], [1.466, 3.081, 11.468], [1.265, 7.985, 11.118], [10.432, 10.447, 5.079], [4.257, 4.004, 5.991], [7.828, 10.309, 12.364], [7.589, 5.114, 12.064], [1.308, 9.575, 11.052], [10.254, 9.944, 11.493], [0.467, 5.274, 8.39], [3.921, 0.142, 11.771], [9.983, 5.852, 11.511], [2.38, 10.168, 12.145], [6.55, 6.152, 5.875], [6.144, 9.828, 23.125], [8.609, 8.409, 21.783], [3.594, 9.952, 23.238], [7.714, 2.279, 16.068], [8.399, 10.469, 16.078], [0.709, 1.192, 21.141], [8.718, 3.736, 17.259], [11.117, 9.98, 23.281], [10.445, 1.405, 22.928], [8.864, 6.269, 14.789], [0.829, 8.309, 21.166], [10.218, 10.123, 18.454], [10.212, 4.743, 22.796], [2.017, 10.109, 19.572], [0.772, 7.863, 14.582], [7.413, 9.654, 19.407], [9.936, 1.639, 15.4], [0.954, 4.824, 21.256], [3.705, 6.61, 23.166], [8.633, 4.557, 21.612], [0.714, 1.362, 19.01], [1.209, 3.068, 23.075], [9.078, 6.435, 23.256], [7.365, 10.014, 21.555], [4.442, 4.679, 17.255], [2.192, 2.612, 19.579], [6.059, 5.05, 21.144], [3.054, 1.513, 15.766], [6.173, 1.353, 21.32], [1.038, 8.42, 18.978], [4.848, 8.292, 22.677], [2.538, 3.064, 21.549], [3.845, 1.469, 18.947], [3.361, 8.319, 21.262], [2.25, 10.015, 21.632], [3.01, 10.207, 15.083], [4.9, 1.105, 22.929], [8.587, 9.262, 17.802], [2.185, 6.852, 19.438], [10.27, 8.084, 22.833], [1.018, 6.495, 23.137], [4.615, 10.114, 19.011], [3.439, 4.857, 21.322], [7.605, 6.322, 19.516], [6.426, 1.796, 23.937], [3.002, 6.222, 17.606], [9.538, 7.62, 19.024], [9.296, 3.015, 23.637], [7.574, 6.384, 21.739], [5.6, 4.792, 19.205], [8.684, 0.925, 22.208], [6.609, 8.284, 17.257], [4.968, 4.992, 22.831], [5.618, 8.511, 19.1], [4.671, 1.797, 17.069], [9.06, 5.687, 17.705], [6.065, 8.255, 21.038], [4.125, 3.069, 23.0], [2.138, 1.277, 17.498], [6.875, 3.808, 18.032], [2.334, 6.045, 15.451], [6.197, 6.821, 23.113], [3.378, 1.201, 21.408], [2.332, 6.519, 21.568], [5.643, 3.448, 16.247], [7.085, 4.863, 15.62], [6.657, 4.348, 23.617], [9.738, 2.526, 18.363], [2.713, 8.229, 15.097], [4.839, 5.601, 13.345], [10.722, 6.262, 16.095], [7.486, 2.862, 22.698], [4.537, 7.628, 16.224], [10.705, 2.816, 15.335], [4.722, 6.889, 12.993], [1.195, 5.41, 17.558], [9.597, 8.034, 16.552], [4.272, 2.981, 14.826], [2.911, 4.606, 13.704], [4.746, 3.083, 19.591], [3.683, 7.675, 13.449], [6.738, 7.22, 15.176], [5.899, 7.686, 16.208], [9.156, 8.646, 14.436], [8.747, 6.504, 18.778], [10.154, 4.03, 15.698], [5.557, 7.469, 12.012], [1.521, 2.704, 14.974], [7.565, 6.054, 15.183], [1.946, 8.029, 17.137], [4.744, 6.658, 18.894], [8.646, 1.306, 15.841]]}, "run_times": ["melt and quench of 2 cells with the learned potential PET-MAD, 64 runs (164 atoms): 2,804 to 8,060 s each on 4 vCPUs (AMD EPYC, Intel Xeon).", "r²SCAN relaxation, 128 runs (164 atoms): 140 to 1,223 s each on 16 vCPUs (AMD EPYC, Intel Xeon).", "HSE06 single point, 4 runs (164 atoms): 433 to 554 s each on 16 vCPUs (AMD EPYC)."]}